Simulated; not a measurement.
{"formula": "Mn3CoRh12", "space_group": "P4/mmm", "property": "electric field gradients and quadrupole couplings", "method": {"name": "r²SCAN", "program": "dft", "known_error": "In our tests on 74 crystals, none a known magnet or with a U, 83 quadrupole couplings lay typically 10% from the measured ones, but small ones can be far off, and in four salts with nearly degenerate d orbitals Fe's Mössbauer splittings were mostly 1.6 to 3 times too large."}, "notes": ["The gradients are for atoms at rest. Vzz is the tensor's principal value of largest size. A coupling is the size of eQVzz/h, for the isotope's tabulated quadrupole moment Q (Stone, IAEA, INDC(NDS)-0833, 2021). A site's number counts its element's sites in the structure's order.", "The gradients are those of the magnetic state, whose order, uneven filling of the orbitals or slight distortion can give a site a gradient or an asymmetry that the structure's symmetry forbids. Where it makes a site's atoms differ, the largest is given. An NQR line leaves out the hyperfine field of that order, which would split it.", "The remaining notes are on the crystal's structure and ground state.", "r²SCAN puts the magnetic metals Cr, Fe and Co too low in energy beside many of their compounds, so one that has been made can seem unstable, most of all where that element is among its competing phases.", "r²SCAN can give a metal moments that are too large, or that the real one lacks, and can choose the wrong order."], "caution": "Some of these results are doubtful; see the notes after them.", "structure": {"cell": {"a": 3.784, "c": 15.185}, "sites": [["Mn", "1a", 0, 0, 0], ["Mn", "2g", 0, 0, 0.2522], ["Co", "1b", 0, 0, 0.5], ["Rh", "1c", 0.5, 0.5, 0], ["Rh", "1d", 0.5, 0.5, 0.5], ["Rh", "2h", 0.5, 0.5, 0.2514], ["Rh", "4i", 0, 0.5, 0.126], ["Rh", "4i", 0, 0.5, 0.3786]], "relaxed_in": "r²SCAN", "starting_structure": "a calculated one from the Alexandria database"}, "values": {"sites": {"Mn1": {"Vzz_1e21_V_per_m2": -0.88, "asymmetry": 0.0, "isotope": "55Mn", "quadrupole_coupling_size_MHz": 7.02, "highest_NQR_line_MHz": 2.11}, "Mn2": {"Vzz_1e21_V_per_m2": -0.59, "asymmetry": 0.0, "isotope": "55Mn", "quadrupole_coupling_size_MHz": 4.73, "highest_NQR_line_MHz": 1.42}, "Co": {"Vzz_1e21_V_per_m2": 3.3, "asymmetry": 0.0, "Vzz_axis": "along c", "isotope": "59Co", "quadrupole_coupling_size_MHz": 33.5, "highest_NQR_line_MHz": 7.18}, "Rh1": {"Vzz_1e21_V_per_m2": -1.58, "asymmetry": 0.0}, "Rh2": {"Vzz_1e21_V_per_m2": 0.38, "asymmetry": 0.0}, "Rh3": {"Vzz_1e21_V_per_m2": -1.29, "asymmetry": 0.0}, "Rh4": {"Vzz_1e21_V_per_m2": 0.34, "asymmetry": 0.89}, "Rh5": {"Vzz_1e21_V_per_m2": -0.7, "asymmetry": 0.15}}}, "ground_state": {"method": "r²SCAN", "program": "dft", "energy_above_hull_meV_per_atom": 17, "magnetic_order": "ferrimagnetic"}, "notes_on_the_results": {"notes": ["By Löwdin's projections, Co's d orbitals hold 7.55 electrons, and dxy + dx²−y² − (dxz + dyz)/2 − dz² is +0.13, with z along the axis of Vzz. These counts move charge from anions to cations, so they compare only between sites with like neighbours, and to about 0.03 electron. A positive imbalance makes Vzz more positive, but uneven p orbitals, which aren't counted, often outweigh it.", "At Mn1, Mn2, Rh1, Rh2, Rh3, Rh4 and Rh5, a coarser mesh of k-points may change the gradient by up to a quarter, or by 0.04 × 10²¹ V/m² where it is small.", "Where the asymmetry is near 1, Vzz's sign and axis say little."]}, "run_times": {"this_property": ["r²SCAN single point with electric field gradients, 2 runs (16 atoms, spin-polarised): 1.9 min (392 k-points) and 2.4 min (864 k-points) on 16 vCPUs (Intel Xeon).", "r²SCAN single point (16 atoms, 972 k-points, spin-polarised): 3.1 min on 16 vCPUs (Intel Xeon).", "Together these used 2.0 vCPU-hours."]}}